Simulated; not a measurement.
{"formula": "AgPb4O4Cl", "space_group": "P4/n", "property": "surface energy and band edges", "of": {"face": "(0 0 1)", "termination": "half a plane of Cl, with 4 Pb at 1.62 Å beneath it as cut"}, "method": {"name": "r²SCAN+rVV10 on a slab, with HSE06 for the band edges that are marked so", "program": "dft", "known_error": "In our tests on ten faces, ionisation energies were on average 0.4 eV off in HSE06 and 0.8 in r²SCAN, and up to 1.1 and 1.7 too low (MgO), and seven faces' affinities 0.3 and 0.4 eV off on average, and up to 0.9 and 1.2; the surface energy is untested."}, "notes": ["Layers, chains or molecules can stay where the learned potential left them, with forces under the limit, so the outer atoms' moves are unsure.", "The cut leaves half of one plane on each side, and a face that ends in a whole plane can have very different values.", "The cut breaks only long contacts, 12.0 Pb–Cl (3.29 Å) per nm², for the two new faces together.", "The slab is bare and stoichiometric. A learned potential (PET-OMat) chose its cut and starting positions, from which r²SCAN+rVV10 relaxed it, with its middle held. A reconstruction may have been missed.", "The remaining notes are on the crystal's structure and ground state.", "r²SCAN+rVV10 puts Cu's and Ag's filled d levels too high, so such a compound's gap is typically 0.8 to 1.5 eV too narrow, and can close.", "With spin–orbit coupling a gap in r²SCAN+rVV10 is usually too narrow, so it needn't be nearer the real one than the gap without."], "values": {"surface_energy_J_per_m2": 0.31, "ionisation_energy_eV": 5.71, "electron_affinity_eV": 3.22, "ionisation_energy_hse06_eV": 5.99, "electron_affinity_hse06_eV": 2.97, "gap_at_face_eV": 2.49, "tensile_surface_stress_averaged_over_directions_N_per_m": 0.2, "outer_atoms_move_out_from_slab_middle_A": {"Cl": -0.19}}, "structure": {"origin_choice": 2, "cell": {"a": 8.156, "c": 6.251}, "sites": [["Ag", "2c", 0.25, 0.25, 0.0873], ["Pb", "8g", 0.063, 0.603, 0.2357], ["O", "8g", 0.0069, 0.8412, 0.081], ["Cl", "2c", 0.25, 0.25, 0.4943]], "relaxed_in": "r²SCAN+rVV10", "starting_structure": "a measured one from the Crystallography Open Database", "slab": {"atoms": 60, "thickness_A": 18.8, "surface_cell": {"a": 8.16, "b": 8.16, "gamma": 90.0}}}, "ground_state": {"method": "r²SCAN+rVV10", "program": "dft", "energy_above_hull_meV_per_atom": 11, "magnetic_order": "none"}, "notes_on_the_results": {"notes": ["The values leave out spin–orbit coupling, which takes the crystal's gap from 2.49 to 2.39 eV, and can move both band edges."]}, "run_times": {"this_property": ["The learned potential PET-OMat, first guess at the structure, which DFT may not use (20 atoms): 8 s on 4 vCPUs (AMD EPYC).", "The learned potential PET-OMat, screening and relaxations of candidate slabs, 3 runs (at most 128 atoms): from 1.8 min (1 face) to 13 min (15 faces) on 16 vCPUs, summing to 17 min.", "r²SCAN+rVV10 relaxation in a fixed cell, 6 runs (cell with vacuum): from 15 s (40 atoms, 4 k-points, 5 steps) to 1.7 min (100 atoms, 4 k-points, 7 steps) on 16 vCPUs, summing to 4.4 min.", "r²SCAN+rVV10 single point, 9 runs (cell with vacuum): from 10 s (40 atoms, 4 k-points) to 71 s (100 atoms, 6 k-points) on 16 vCPUs, summing to 5.0 min.", "r²SCAN+rVV10 single point, 4 runs: from 12 s (20 atoms, 36 k-points) to 22 s (40 atoms, 4 k-points, cell with vacuum) on 4 vCPUs (AMD EPYC), summing to 66 s.", "r²SCAN+rVV10 single point with band energies, 3 runs (cell with vacuum): from 42 s (60 atoms, 9 k-points, bands at 11 k-points) to 2.7 min (100 atoms, 6 k-points, bands at 17 k-points) on 16 vCPUs, summing to 4.2 min.", "r²SCAN+rVV10 single point with band energies, 2 runs (20 atoms, bands at 1 k-point): 11 s (16 k-points) and 12 s (36 k-points) on 4 vCPUs (AMD EPYC).", "HSE06 single point with band energies (20 atoms, 36 k-points, bands at 3 k-points): 39 s on 16 vCPUs (AMD EPYC).", "HSE06 single point, 3 runs (4 k-points, cell with vacuum): from 36 s (40 atoms) to 2.1 min (60 atoms) on 16 vCPUs (AMD EPYC), summing to 4.1 min.", "Together these used 9.6 vCPU-hours.", "These runs were for 3 cuts of its faces together."]}}